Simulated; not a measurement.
{"formula": "Ra3CoNb2O9", "space_group": "P-3m1", "property": "orbital make-up of the electronic states", "method": {"name": "r²SCAN+U (U = 2.3 eV on Co), with Löwdin's projections of the states", "program": "our DFT code", "known_error": "In our tests on eleven compounds of Cr to Ni, VASP's U, which acts on other orbitals than our DFT code's, gave the d states 1 to 9 points more of the valence edge, in one made the lowest empty state another band's, and moved the d states' centre up by up to 0.4 eV and the anion's p down by up to 0.6 in the five where those were compared, while another choice of orbitals often changes a share by 10 to 60% of itself."}, "notes": ["Our DFT code projects the states on free atoms' orbitals, made orthogonal by Löwdin's method, and our own script averages over energy, so counts and shares are approximate.", "A shell's centre is the mean energy of the middle 80% of its filled states, over all its element's atoms, and its marks are the means around their 10% and 90% points. Its count includes its share of the bonds, so a formally empty shell has one too.", "What a shell has below the lowest energy that is counted, as in the 2s bands of N, O and F, is left out, so its count can be short.", "Energies are from the valence-band top, and states are counted down to −12 eV. A shell may have gaps between its marks, so its centre is a mean and needn't be a level. Weight in a distant band can pull a mark far out, and the centre too.", "The U lowers the filled states of the shell that it acts on and raises the empty ones, so these figures depend on its size.", "The shares of the highest filled and the lowest empty state are means over any states that are degenerate with them. Those within 0.3 eV can differ, since a flatter band nearby can outweigh that state.", "The rest of the states lies in shells that aren't named, such as most elements' outer s, or in no orbital, as between the atoms. Most metals' empty p shells aren't projected on, so their neighbours' counts and shares take in part of that weight.", "The empty d shell of Ra is projected on for the shares, and not for the counts.", "The d shell of Ra is wide enough to take in part of the neighbours' states, so its weight in the filled states can be too high.", "The values leave out spin–orbit coupling.", "The remaining notes are on the crystal's structure and ground state.", "Nearly all the compounds of Ra from which the hull is built are copies of like elements' compounds, so a missing competing phase is likelier than usual.", "In our tests on oxides, the gap in r²SCAN with a U missed measured ones by 0.5 eV on average, and was about as often too wide as too narrow.", "r²SCAN+U can choose the wrong magnetic order, or give one to a crystal that really has none."], "caution": "The crystal's structure or ground state is in some doubt; see the notes after the results.", "values": {"filled_shells": {"Co 3d": {"electrons_per_atom": 7.2, "centre_eV": -2.55, "lower_mark_eV": -4.8, "upper_mark_eV": -0.2}, "Nb 4d": {"electrons_per_atom": 2.6, "centre_eV": -3.36, "lower_mark_eV": -5.7, "upper_mark_eV": -2.1}, "O 2p": {"electrons_per_atom": 5.1, "centre_eV": -2.01, "lower_mark_eV": -4.3, "upper_mark_eV": -0.5}}, "shares_within_0.3_eV_of_the_valence_band_top_percent": {"O 2p": 50, "Co 3d": 45, "Nb 4d": 1, "Ra 6d": 1, "the rest": 2}, "shares_within_0.3_eV_of_the_conduction_band_bottom_percent": {"Nb 4d": 43, "Co 3d": 40, "O 2p": 10, "Ra 6d": 4, "the rest": 3}, "shares_of_the_highest_filled_state_percent": {"Co 3d": 55, "O 2p": 42, "Ra 6d": 1, "Nb 4d": 1, "the rest": 2}, "shares_of_the_lowest_empty_state_percent": {"Nb 4d": 46, "Co 3d": 38, "O 2p": 9, "Ra 6d": 5, "the rest": 2}}, "structure": {"cell": {"a": 5.866, "c": 7.201}, "sites": [["Ra", "1a", 0, 0, 0], ["Ra", "2d", "1/3", "2/3", 0.335], ["Co", "1b", 0, 0, 0.5], ["Nb", "2d", "1/3", "2/3", 0.8236], ["O", "3e", 0.5, 0, 0], ["O", "6i", 0.1738, 0.8262, 0.6774]], "relaxed_in": "r²SCAN+U (U = 2.3 eV on Co)", "starting_structure": "a guess, made by putting other elements into another crystal's structure, with its cell estimated from like compounds, by learned potentials and a fit to DFT's volumes"}, "ground_state": {"method": "r²SCAN+U", "program": "our DFT code", "energy_above_hull_meV_per_atom": 0, "magnetic_order": "antiferromagnetic"}, "notes_on_the_results": {"notes": ["The remaining notes are on the crystal's structure and ground state.", "The crystal's relaxation began in space group C2/m with 15 atoms in the primitive cell, and ended within 0.03 Å of the higher symmetry of space group P-3m1.", "The electrons with a U may settle in several states, and this is the lowest that a search found in this cell."]}, "run_times": {"this_property": ["Our DFT code, r²SCAN+U single point with density of states, 2 runs (30 atoms, 45 k-points, 539-point k-mesh for the density of states, spin-polarised): 2.9 to 4.5 min each on 16 vCPUs.", "Of these, the runs added for the analysis of the shells (methods run: r²SCAN+U) used 47 vCPU-minutes.", "Of these, the runs added for the analysis of the band edges (methods run: r²SCAN+U) used 71 vCPU-minutes.", "A calculation may also rest on runs that weren't added for it."]}}